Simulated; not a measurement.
{"formula": "Sr2AlTaO6", "space_group": "Fm-3m", "property": "phonon spectrum", "method": {"name": "harmonic phonons by finite displacements in r²SCAN", "program": "The DFT code for the forces and phonopy 4.13 for the interpolation, with our own scripts for the force constants and sums", "known_error": "In our tests of r²SCAN on insulators without moments, the highest optical frequency at Γ, without any longitudinal shift, was typically 1.3% from the measured one (91 crystals) and the entropy at 298 K 1.2% (62), with nine in ten within about 6 and 4%, but one soft polar mode was 30% too low."}, "notes": ["The force constants are from frozen waves at 8 distinct wavevectors, on a superlattice that is at least 22 Å across.", "The LO–TO splitting is from Born charges and ε∞ found by perturbation theory with r²SCAN.", "The sums over the modes are given whether or not the crystal survives to each temperature, and leave out anharmonicity and thermal expansion.", "An instability between the calculated wavevectors could be missed, as could a weak one to a uniform strain.", "The Debye temperature is that of a Debye spectrum with the same mean frequency, and can lie far from the usual one, which rests on the sound waves.", "The dispersion's lines are in the reciprocal axes of the conventional cell, and run from Γ up to the wave that doubles the primitive cell. At ζ = 0 the longitudinal modes have their shift for that direction.", "The values leave out spin–orbit coupling.", "The remaining notes are on the crystal's structure and ground state.", "In a wide-gap oxide of Ti, V, Nb, Ta, Mo or W, the gap in r²SCAN is typically 0 to 15% below the measured edge of absorption, by our tests.", "With spin–orbit coupling a gap in r²SCAN is usually too narrow, so it needn't be nearer the real one than the gap without."], "structure": {"cell": {"a": 7.787}, "sites": [["Sr", "8c", 0.25, 0.25, 0.25], ["Al", "4a", 0, 0, 0], ["Ta", "4b", 0.5, 0.5, 0.5], ["O", "24e", 0.2457, 0, 0]], "relaxed_in": "r²SCAN", "starting_structure": "a calculated one from the Materials Cloud three-dimensional crystals database, as copied in the data set Massive Atomic Diversity"}, "values": {"has_imaginary_modes": false, "highest_frequency_cm-1": 868, "optical_frequencies_at_gamma_cm-1": [47, 47, 47, 143, 143, 143, 145, 145, 145, 278, 278, 278, 288, 288, 288, 428, 428, 428, 465, 465, 465, 586, 586, 645, 645, 645, 868], "frequencies_at_zone_boundary_cm-1": {"L": [94, 94, 109, 124, 124, 142, 158, 158, 203, 206, 206, 206, 223, 274, 274, 354, 386, 386, 400, 400, 443, 443, 477, 538, 538, 550, 673, 673, 805, 852], "X": [94, 100, 100, 114, 116, 116, 159, 159, 161, 184, 266, 266, 316, 322, 329, 329, 341, 341, 354, 354, 468, 468, 493, 518, 597, 633, 633, 640, 782, 834]}, "dispersion_cm-1": {"(ζ, 0, 0)": {"ζ = 0": [0, 0, 0, 47, 47, 47, 143, 143, 143, 145, 145, 169, 278, 278, 288, 288, 288, 378, 428, 428, 465, 465, 465, 540, 586, 586, 645, 645, 778, 868], "ζ = 1/2": [74, 77, 77, 128, 128, 129, 130, 153, 153, 182, 182, 188, 292, 292, 306, 315, 315, 337, 408, 408, 465, 465, 479, 515, 591, 617, 639, 639, 782, 856], "ζ = 1": [94, 100, 100, 114, 116, 116, 159, 159, 161, 184, 266, 266, 316, 322, 329, 329, 341, 341, 354, 354, 468, 468, 493, 518, 597, 633, 633, 640, 782, 834]}, "(ζ, ζ, 0)": {"ζ = 0": [0, 0, 0, 47, 47, 47, 143, 143, 143, 145, 145, 169, 278, 278, 288, 288, 288, 378, 428, 428, 465, 465, 465, 540, 586, 586, 645, 645, 778, 868], "ζ = 1/2": [90, 94, 117, 118, 130, 148, 158, 161, 182, 192, 200, 208, 244, 314, 317, 319, 323, 382, 405, 429, 432, 435, 502, 522, 538, 611, 637, 673, 799, 848], "ζ = 1": [94, 100, 100, 114, 116, 116, 159, 159, 161, 184, 266, 266, 316, 322, 329, 329, 341, 341, 354, 354, 468, 468, 493, 518, 597, 633, 633, 640, 782, 834]}, "(ζ, ζ, ζ)": {"ζ = 0": [0, 0, 0, 47, 47, 47, 143, 143, 143, 145, 145, 169, 278, 278, 288, 288, 288, 378, 428, 428, 465, 465, 465, 540, 586, 586, 645, 645, 778, 868], "ζ = 1/4": [66, 66, 118, 126, 130, 130, 130, 140, 140, 160, 160, 168, 270, 280, 280, 329, 329, 369, 420, 420, 456, 456, 471, 545, 561, 561, 661, 661, 790, 862], "ζ = 1/2": [94, 94, 109, 124, 124, 142, 158, 158, 203, 206, 206, 206, 223, 274, 274, 354, 386, 386, 400, 400, 443, 443, 477, 538, 538, 550, 673, 673, 805, 852]}}, "density_of_states": {"bin_width_cm-1": 50, "percent_of_modes": [0, 6, 16, 13, 5, 8, 8, 8, 7, 6, 6, 4, 4, 4, 0, 2, 3, 1]}, "mean_frequency_cm-1": 350, "mean_frequency_by_element_cm-1": {"Sr": 135, "Al": 409, "Ta": 194, "O": 438}, "debye_temperature_of_the_mean_frequency_K": 671, "widest_gap_cm-1": 105, "branch_groups": [{"branches": 28, "range_cm-1": [0, 673], "kinetic_energy_percent": {"O": 57, "Sr": 21, "Al": 11, "Ta": 11}}, {"branches": 1, "range_cm-1": [778, 805], "kinetic_energy_percent": {"O": 95}}, {"branches": 1, "range_cm-1": [828, 868], "kinetic_energy_percent": {"O": 97}}], "zero_point_energy_meV_per_atom": 65.1, "vibrational_free_energy_meV_per_atom": {"50 K": 65, "100 K": 63, "200 K": 54, "298 K": 36, "600 K": -53, "1000 K": -226}, "vibrational_entropy_J_per_K_mol_atoms": {"50 K": 1.2, "100 K": 5.1, "200 K": 13.4, "298 K": 20.3, "600 K": 35.4, "1000 K": 47.5}, "isochoric_heat_capacity_J_per_K_mol_atoms": {"50 K": 3.2, "100 K": 8.5, "200 K": 15.5, "298 K": 19.2, "600 K": 23.1, "1000 K": 24.2}, "isochoric_specific_heat_at_298_K_J_per_g_K": 0.401, "mean_on_site_force_constant_N_per_m": {"Sr": 109, "Al": 285, "Ta": 563, "O": 220}, "rms_displacement_along_one_axis_at_298_K_Å": {"Sr": 0.077, "Al": 0.056, "Ta": 0.049, "O": 0.082}, "rms_displacement_along_one_axis_at_0_K_Å": {"Sr": 0.039, "Al": 0.042, "Ta": 0.025, "O": 0.056}}, "ground_state": {"method": "r²SCAN", "program": "dft", "energy_above_hull_meV_per_atom": 0, "magnetic_order": "none"}, "notes_on_the_results": {"notes": ["The optical frequencies at Γ are without the shift of the longitudinal modes, which takes none above the highest.", "The zone's boundary is listed only where a wave doubles the cell. The softest mode there has 55% of its kinetic energy on Sr and 36% on Ta, and moves the atoms mostly across the wavevector. Sr moves furthest."]}, "run_times": {"this_property": ["r²SCAN single point, 13 runs: from 5 s (10 atoms, 4×4×4 k-mesh) to 21 s (20 atoms, 32 k-points) on 4 vCPUs (AMD EPYC), summing to 3.1 min.", "r²SCAN single point, 25 runs (40 atoms, 16 k-points): 10 to 14 s each on 16 vCPUs (AMD EPYC), summing to 5.2 min.", "r²SCAN DFPT permittivity and Born charges with their ground state (10 atoms, 4×4×4 k-mesh, further k-points of its own for the field's response): 8 s on 4 vCPUs (AMD EPYC).", "phonopy, phonon spectrum and thermal properties from given force constants (10 atoms): 3 s on 4 vCPUs (AMD EPYC).", "phonopy, phonon density of states from given force constants (10 atoms): 4 s on 4 vCPUs (AMD EPYC).", "phonopy, phonon dispersion from given force constants (10 atoms): 2 s on 4 vCPUs (AMD EPYC).", "Together these used 97 vCPU-minutes."]}}